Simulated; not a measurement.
{"formula": "GaP", "space_group": "F-43m", "property": "the optical frequencies, with the atoms that move in each", "method": {"name": "lattice dynamics at Γ, starting from the crystal as relaxed in AM05", "program": "VASP 6.6.1", "run_in": "AM05", "as_run": ["VASP calculated the vibrations at Γ from displacements in AM05, for the relaxed crystal."], "in_general": "The harmonic frequencies at the zone centre of the primitive cell are calculated in the ground state's own method and magnetic order, for a metal or an insulator. They leave out the longitudinal shift, anharmonicity and the rest of the zone, so they can't show that a crystal is stable. Against 15 or more crystals' measurements, r²SCAN's and HSE06's highest frequency was typically 2 or 3% off, more if soft. Our DFT code gives the force constants, or VASP the forces on displaced atoms, from which our own scripts take them. The scripts impose the crystal's symmetry and the acoustic sum rule, and find the modes."}, "notes": ["VASP calculated the vibrations at Γ from displacements in AM05, for the relaxed crystal."], "values": {"lowest_optical_vibration_at_Γ_in_cm⁻¹": 355, "highest_vibration_at_Γ_without_the_longitudinal_shift_in_cm⁻¹": 355}, "structure": {"cell": {"a": 5.448}, "sites": [["Ga", "4a", 0, 0, 0], ["P", "4c", 0.25, 0.25, 0.25]], "relaxed_in": "AM05", "starting_structure": "a measured one from the Crystallography Open Database"}, "notes_on_the_results": {"notes": ["Optical vibrations at Γ in cm⁻¹: 355 (×3). Its kinetic energy is 69% P and 31% Ga. In a polar crystal these are the transverse frequencies.", "Each element's frequency in cm⁻¹, if one of its atoms moved in every primitive cell, all in step, with the other atoms held, as a root mean square over sites and directions: Ga 197 and P 295. That leaves out the forces between an atom and its own copies, the nearest 3.9 Å away, so an atom that moved alone could be far faster. The root mean square of all the frequencies at Γ, with the three acoustic ones as zero, is 251 cm⁻¹."]}, "run_times": {"this_calculation": ["VASP, AM05 forces in one displaced cell for Γ phonons, 4 runs (2 atoms, 7×7×7 k-mesh): 15 to 24 s each on 16 vCPUs (AMD EPYC), summing to 79 s."]}}